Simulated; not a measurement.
{"formula": "C6H6IKO4S", "space_group": "P2_1/c", "property": "effective masses", "method": {"name": "r²SCAN+rVV10 without spin–orbit coupling or phonons, as the bare bands' conductivity masses, averaged over each edge's carriers at 300 K", "program": "The DFT code and BoltzTraP2 26.3.1"}, "notes": ["The layers lie in the bc plane.", "A carrier's mass is the harmonic mean over directions.", "The distance to the next band is the least at one k-point, among the states within 0.1 eV of the edge.", "Spin–orbit coupling on its heavy atoms can change the masses markedly.", "Values are capped at 50 mₑ. A heavier mass is only rough, and the interpolation's noise can make it far too light.", "Coordinates of k are in the reciprocal axes of the conventional cell.", "The remaining notes are on the crystal's structure and ground state.", "The gap in r²SCAN+rVV10 is typically 20 to 30% too narrow, by our tests.", "With spin–orbit coupling a gap in r²SCAN+rVV10 is usually too narrow, so it needn't be nearer the real one than the gap without."], "caution": "Some of these results are doubtful; see the notes after them.", "structure": {"cell": {"a": 13.673, "b": 8.77, "c": 8.052, "beta": 92.24}, "sites": [["K", "4e", 0.0138, 0.1958, 0.459], ["H", "4e", 0.2006, 0.0328, 0.6206], ["H", "4e", 0.1367, 0.5147, 0.2638], ["H", "4e", 0.2209, 0.7123, 0.8995], ["H", "4e", 0.3922, 0.7527, 1.0044], ["H", "4e", 0.4919, 0.0657, 0.1443], ["H", "4e", 0.4723, 0.1131, 0.6258], ["C", "4e", 0.2597, 0.5495, 0.7155], ["C", "4e", 0.2808, 0.6521, 0.8445], ["C", "4e", 0.3364, 0.0284, 0.1431], ["C", "4e", 0.3769, 0.6747, 0.9021], ["C", "4e", 0.4326, 0.0047, 0.2001], ["C", "4e", 0.4526, 0.5965, 0.8298], ["O", "4e", 0.0776, 0.6097, 0.7684], ["O", "4e", 0.1204, 0.1475, 0.1853], ["O", "4e", 0.12, 0.5611, 0.4837], ["O", "4e", 0.1385, 0.513, 0.143], ["S", "4e", 0.1341, 0.5156, 0.658], ["I", "4e", 0.315, 0.1845, 0.9458]], "relaxed_in": "r²SCAN+rVV10", "starting_structure": "a measured one from the Crystallography Open Database"}, "values": {"electron_mass_mₑ": 6.0, "electron_masses_by_direction_mₑ": {"along c": 3.3, "along b": 5.2, "normal to the bc plane": "over 50"}, "electron_mass_within_layers_mₑ": 4.0, "electron_density_of_states_mass_mₑ": 5.6, "effective_density_of_conduction_states_at_300_K_per_cm3": 3.4e+20, "conduction_bottom_at": "Γ", "distance_to_the_next_conduction_band_eV": 0.0, "hole_mass_mₑ": 4.1, "hole_masses_by_direction_mₑ": {"along c": 1.4, "along b": "over 50", "normal to the bc plane": "over 50"}, "hole_mass_within_layers_mₑ": 2.7, "hole_density_of_states_mass_mₑ": 8.4, "effective_density_of_valence_states_at_300_K_per_cm3": 6.1e+20, "valence_top_at": "zone-boundary point k = (0, 0.5, 0)", "distance_to_the_next_valence_band_eV": 0.0}, "ground_state": {"method": "r²SCAN+rVV10", "program": "dft", "energy_above_hull_meV_per_atom": 209, "magnetic_order": "none"}, "notes_on_the_results": {"notes": ["Electrons, whose edge lies at Γ: 3.28 mₑ along c, 5.15 along b and 350 normal to the bc plane, with a harmonic mean of 5.98. Within the layers the mass runs from 3.28 mₑ along c to 5.15 along b, with a harmonic mean of 4.01. Their density-of-states mass, with all bands and valleys, is 5.63 mₑ. At the edge's own wavevector, the next band lies 0.17 eV higher. Among the states within 0.1 eV of the edge, that vertical distance falls to zero.", "Holes, whose edge lies at the zone-boundary point k = (0, 0.5, 0): 1.40 mₑ along c, 61 along b and 1800 normal to the bc plane, with a harmonic mean of 4.11. Within the layers the mass runs from 1.40 mₑ along c to 61 along b, with a harmonic mean of 2.74, or 2.73 with the heavier counted as 50. Their density-of-states mass, with all bands and valleys, is 8.44 mₑ. Two bands meet at the edge, to within 5 meV.", "HSE06 puts the valence top at zone-boundary point k = (0.5, 0.5, 0), so the holes' masses may differ from these.", "The remaining notes are on the crystal's structure and ground state.", "Its volume ends 6% smaller than in the measured structure from which it began. The calculation leaves out thermal and zero-point expansion.", "The ground state's band edges weren't searched for again with spin–orbit coupling, so its gap with that may be too wide."], "on_the_method": {"known_error": "We have no test on bands as narrow as its electrons' and holes', whose masses depend strongly on the functional, and whose real carriers often hop as small polarons."}}, "run_times": {"this_property": ["r²SCAN+rVV10 single point with band energies, 6 runs (76 atoms, 12 k-points): from 13 s (bands at 2 k-points) to 1.8 min (bands at 320 k-points) on 16 vCPUs (AMD EPYC), summing to 5.9 min.", "BoltzTraP2, band interpolation and Boltzmann transport (76 atoms, 16 bands, 253 irreducible k-points): 4 s on 4 vCPUs (Intel Xeon).", "Together these used 94 vCPU-minutes."]}}